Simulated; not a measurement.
{"formula": "CaPd2Al5", "space_group": "Immm", "property": "orbital make-up of the electronic states", "method": {"name": "r²SCAN, with Löwdin's projections of the states", "program": "our DFT code", "known_error": "In our tests on 61 crystals, our DFT code and VASP agreed within 0.05 eV on a centre and 1 point on a share nine times in ten, but another choice of orbitals often changes a share by 10 to 60% of itself, and typically moves a centre by 0.1 eV, or by 0.3 for an early metal's d and 0.7 for a metal's p."}, "notes": ["Our DFT code projects the states on free atoms' orbitals, made orthogonal by Löwdin's method, and our own script averages over energy, so counts and shares are approximate.", "A shell's centre is the mean energy of the middle 80% of its filled states, over all its element's atoms, and its marks are the means around their 10% and 90% points. Its count includes its share of the bonds, so a formally empty shell has one too.", "Energies are from the Fermi level, and states are counted down to −12 eV, or −17 for Al 3p. A shell may have gaps between its marks, so its centre is a mean and needn't be a level. Weight in a distant band can pull a mark far out, and the centre too.", "Densities of states are of both spins, and are converged to about 5%, except beside narrow peaks and in dips. Those at the Fermi level are averaged over about 0.1 eV, so beside a steep edge they take in its tail.", "The rest of the states lies in shells that aren't named, such as most elements' outer s, or in no orbital, as between the atoms. Most metals' empty p shells aren't projected on, so their neighbours' counts and shares take in part of that weight.", "The empty d shell of Ca is projected on for the shares, and not for the counts.", "The d shell of Ca is wide enough to take in part of the neighbours' states, so its weight at the Fermi level can be too high."], "structure": {"cell": {"a": 4.01, "b": 7.363, "c": 9.846}, "sites": [["Ca", "2a", 0, 0, 0], ["Pd", "4j", 0.5, 0, 0.2552], ["Al", "2d", 0.5, 0, 0.5], ["Al", "8l", 0, 0.1887, 0.3492]], "relaxed_in": "r²SCAN", "starting_structure": "a calculated one from the Open Quantum Materials Database"}, "values": {"filled_shells": {"Pd 4d": {"electrons_per_atom": 9.4, "centre_eV": -4.23, "lower_mark_eV": -5.5, "upper_mark_eV": -2.6}, "Al 3p": {"electrons_per_atom": 2.3, "centre_eV": -3.35, "lower_mark_eV": -7.4, "upper_mark_eV": -0.5}}, "states_at_the_fermi_level_per_eV_per_atom": 0.29, "mean_states_per_eV_per_atom_in_ranges_from_the_fermi_level": {"−1.5 to 0 eV": 0.42, "−0.3 to 0 eV": 0.36, "0 to 0.3 eV": 0.26, "0 to 1.5 eV": 0.26}, "shares_at_the_fermi_level_percent": {"Al 3p": 59, "Pd 4d": 12, "Ca 3d": 11, "the rest": 18}, "states_at_the_fermi_level_per_eV_per_atom_of_its_element": {"Ca 3d": 0.26, "Pd 4d": 0.14, "Al 3p": 0.28}}, "ground_state": {"method": "r²SCAN", "program": "our DFT code", "energy_above_hull_meV_per_atom": 45, "magnetic_order": "none"}, "notes_on_the_results": {"notes": ["Within 1.5 eV of the Fermi level the density of states, per eV and atom and averaged over about 0.1 eV, is highest (0.46) at −1.30 eV. Within 1.5 eV of the Fermi level it is lowest (0.22) at the upper end of that range."]}, "run_times": {"this_property": ["Our DFT code, r²SCAN single point with density of states, 2 runs (8 atoms, 10×10×10 k-mesh, 19×19×19 k-mesh for the density of states): 28 to 32 s each on 16 vCPUs (AMD EPYC).", "Of these, the runs added for the analysis of the shells (methods run: r²SCAN) used 8.5 vCPU-minutes.", "Of these, the runs added for the analysis of the Fermi level (methods run: r²SCAN) used 7.5 vCPU-minutes.", "A calculation may also rest on runs that weren't added for it."]}}